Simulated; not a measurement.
{"formula": "Zr3RhS", "space_group": "Cmcm", "property": "orbital make-up of the electronic states", "method": {"name": "r²SCAN, with Löwdin's projections of the states", "program": "our DFT code", "known_error": "In our tests on 61 crystals, our DFT code and VASP agreed within 0.05 eV on a centre and 1 point on a share nine times in ten, but another choice of orbitals often changes a share by 10 to 60% of itself, and typically moves a centre by 0.1 eV, or by 0.3 for an early metal's d and 0.7 for a metal's p."}, "notes": ["Our DFT code projects the states on free atoms' orbitals, made orthogonal by Löwdin's method, and our own script averages over energy, so counts and shares are approximate.", "A shell's centre is the mean energy of the middle 80% of its filled states, over all its element's atoms, and its marks are the means around their 10% and 90% points. Its count includes its share of the bonds, so a formally empty shell has one too.", "Energies are from the Fermi level, and states are counted down to −12 eV, or −17 for Zr 4d and S 3p. A shell may have gaps between its marks, so its centre is a mean and needn't be a level. Weight in a distant band can pull a mark far out, and the centre too.", "Densities of states are of both spins, and are converged to about 5%, except beside narrow peaks and in dips. Those at the Fermi level are averaged over about 0.1 eV, so beside a steep edge they take in its tail.", "The rest of the states lies in shells that aren't named, such as most elements' outer s, or in no orbital, as between the atoms. Most metals' empty p shells aren't projected on, so their neighbours' counts and shares take in part of that weight."], "values": {"filled_shells": {"Zr 4d": {"electrons_per_atom": 3.0, "centre_eV": -2.37, "lower_mark_eV": -6.1, "upper_mark_eV": -0.5}, "Rh 4d": {"electrons_per_atom": 8.2, "centre_eV": -3.19, "lower_mark_eV": -3.8, "upper_mark_eV": -1.9}, "S 3p": {"electrons_per_atom": 4.5, "centre_eV": -5.92, "lower_mark_eV": -6.8, "upper_mark_eV": -3.8}}, "states_at_the_fermi_level_per_eV_per_atom": 0.38, "mean_states_per_eV_per_atom_in_ranges_from_the_fermi_level": {"−1.5 to 0 eV": 0.73, "−0.3 to 0 eV": 0.42, "0 to 0.3 eV": 0.5, "0 to 1.5 eV": 0.79}, "shares_at_the_fermi_level_percent": {"Zr 4d": 74, "Rh 4d": 14, "S 3p": 2, "the rest": 10}, "states_at_the_fermi_level_per_eV_per_atom_of_its_element": {"Zr 4d": 0.47, "Rh 4d": 0.26, "S 3p": 0.043}}, "structure": {"cell": {"a": 3.503, "b": 11.843, "c": 9.451}, "sites": [["Zr", "4c", 0, 0.0738, 0.25], ["Zr", "8f", 0, 0.3509, 0.0736], ["Rh", "4c", 0, 0.7462, 0.25], ["S", "4a", 0, 0, 0]], "relaxed_in": "r²SCAN", "starting_structure": "a calculated one from the Open Quantum Materials Database"}, "ground_state": {"method": "r²SCAN", "program": "our DFT code", "energy_above_hull_meV_per_atom": 0, "magnetic_order": "none"}, "notes_on_the_results": {"notes": ["Within 1.5 eV of the Fermi level the density of states, per eV and atom and averaged over about 0.1 eV, is highest (1.32) at −1.00 eV. It stays above half of that from −1.33 to −0.68 eV. Within 1.5 eV of the Fermi level it is lowest (0.37) at −0.05 eV."]}, "run_times": {"this_property": ["Our DFT code, r²SCAN single point with density of states (10 atoms, 484 k-points, 2,800-point k-mesh for the density of states): 38 s on 16 vCPUs (AMD EPYC)."]}}